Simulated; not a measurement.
{"formula": "Ba2ZrO4", "space_group": "I4/mmm", "property": "band gap", "method": {"name": "HSE06, without phonons or spin–orbit coupling, but for the values that name the coupling", "program": "dft"}, "notes": ["HSE06's band edges were sought on its k-mesh, at points where the ground state's bands lie at or near their edges, and where its own levels pointed to a narrower gap. So a place that symmetry doesn't fix is usually taken from those bands, and is only rough.", "Coordinates of k are in the reciprocal axes of the conventional cell."], "values": {"band_gap_eV": 4.61, "gap_type": "indirect", "valence_top_at": "near k = (0.29, 0, 0)", "conduction_bottom_at": "Γ", "least_direct_gap_eV": 4.79, "least_direct_gap_at": "Γ", "band_gap_with_spin_orbit_eV": 4.6}, "structure": {"cell": {"a": 4.196, "c": 13.475}, "sites": [["Ba", "4e", 0, 0, 0.3526], ["Zr", "2a", 0, 0, 0], ["O", "4c", 0, 0.5, 0], ["O", "4e", 0, 0, 0.1572]], "relaxed_in": "r²SCAN", "starting_structure": "a calculated one from the Materials Project"}, "ground_state": {"method": "r²SCAN", "program": "dft", "energy_above_hull_meV_per_atom": 0, "band_gap_eV": 3.62, "magnetic_order": "none"}, "notes_on_the_results": {"notes": ["The gap with spin–orbit coupling is HSE06's, less the 0.01 eV that the coupling takes from the gap in r²SCAN on this structure."], "on_the_method": {"known_error": "In our tests on crystals other than halides to which it gave 4 to 6 eV, HSE06 missed 14 measured band gaps by 0.4 eV on average, nearly always too narrow, and 28 edges of absorption by as much, either way."}}, "run_times": {"this_property": ["HSE06 single point with band energies (7 atoms, 75 k-points, bands at 3 k-points): 24 s on 16 vCPUs (AMD EPYC).", "r²SCAN+SOC single point with band energies (7 atoms, 72 k-points, with a search for the band edges): 20 s on 16 vCPUs (AMD EPYC).", "Together these used 12 vCPU-minutes.", "Of these, the runs added for a study of the band edges with spin–orbit coupling used 5.3 vCPU-minutes."]}}